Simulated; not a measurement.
{"formula": "Ti3VAl2", "space_group": "Cmmm", "property": "magnetic ground state among collinear orders", "method": {"name": "r²SCAN", "program": "dft", "known_error": "On metals of V to Ni other than oxides and halides in our tests, it told rightly whether a magnet has a net moment or is an antiferromagnet in 82 of 96, made strong magnets' net moments 14% too large on average, and gave moments to 13 of 22 that have no magnetic order. Its competing phases and elements may have used any of our builds. Put on one zero, their energies agreed within 0.13 meV per atom in nine of ten, but about one magnetic run in fifty ended in another state."}, "notes": ["The moments are spins alone, and a site's is that within a sphere whose radius is about 0.4 of its atom's shortest bond.", "A label such as Ti1 counts that element's sites, in the structure's order.", "Moments that are too large can reverse the polarisation's sign, as they do in iron.", "In our tests r²SCAN made most magnetic metals' net moments too large, a few by over half. A weak moment can be several times too large, and even a large one may not be real."], "caution": "Some of these results are doubtful; see the notes after them.", "structure": {"cell": {"a": 4.508, "b": 13.52, "c": 6.236}, "sites": [["Ti", "4k", 0, 0, 0.2447], ["Ti", "8n", 0, 0.3291, 0.2388], ["V", "4i", 0, 0.163, 0], ["Al", "2b", 0.5, 0, 0], ["Al", "2c", 0.5, 0, 0.5], ["Al", "4j", 0, 0.164, 0.5]], "relaxed_in": "r²SCAN", "starting_structure": "a calculated one from the Alexandria database"}, "values": {"magnetic_order": "ferromagnetic", "kind_of_order_is_decided_in_this_method": true, "net_moment_μB_per_formula_unit": 0.8, "magnetisation_T": 0.098, "site_moments_μB": {"Ti1": -0.14, "Ti2": -0.17, "V": 1.23}, "spin_polarisation_at_fermi_level_percent": -68, "list_of_orders": [{"order": "parallel spins", "energy_meV_per_magnetic_atom": 0}, {"order": "spins opposed in none of the V–V pairs at 3.26 Å, none at 4.41 Å and half at 6.24 Å", "energy_meV_per_magnetic_atom": 8.6}, {"order": "spins opposed in none of the V–V pairs at 3.26 Å, none at 4.41 Å and all at 6.24 Å", "energy_meV_per_magnetic_atom": 22}, {"order": "spins opposed in all of the V–V pairs at 3.26 Å, none at 4.41 Å and all at 6.24 Å", "energy_meV_per_magnetic_atom": 35}]}, "ground_state": {"method": "r²SCAN", "program": "dft", "energy_above_hull_meV_per_atom": 25}, "notes_on_the_results": {"notes": ["By their coarse meshes of k-points, the list's energies can be several meV off.", "The polarisation is averaged over about 0.1 eV, and is negative since it favours the minority spin.", "Another structure of this formula, one built by analogy with a form of Ti₃NbAl₂, in space group P-3m1, lies 24 meV per atom below the crystal.", "This is the lowest state found from 14 collinear starts. The list's distances and energies, per V, are from rougher runs with fewer k-points, on the structure relaxed from parallel spins. With the two compared states relaxed and with the full k-points, the best other state (spins opposed in none of the pairs at 3.26 Å, none at 4.41 Å and all at 6.24 Å) lies 7.4 meV per V higher. The list leaves out further states, from +36 up.", "The best other state, which lay at +22 meV per V in the rougher runs, has relaxed into a structure that differs from the ground state's by a strain of up to 1.6% and shifts of up to 0.03 Å. A start with parallel spins that is relaxed from there reaches no clearly lower form."]}}